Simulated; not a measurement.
{"formula": "K3Na4Si3(BF4)F18", "space_group": "Imm2", "property": "piezoelectric response", "method": {"name": "r²SCAN, from the Berry phases and stresses of strained cells, the Born charges and the vibrations at Γ, at 0 K", "program": "dft", "known_error": "In our tests of r²SCAN on three crystals like wurtzite, d₃₃ was 2 to 20% from the measured one, and a soft crystal's coefficients, or those whose electrons' and atoms' parts largely cancel, can be much further off."}, "notes": ["The remaining notes are on the crystal's structure and ground state.", "The gap of a halide in r²SCAN is typically 25 to 35% too narrow, by our tests."], "structure": {"cell": {"a": 5.515, "b": 17.056, "c": 9.086}, "sites": [["K", "2a", 0, 0, 0], ["K", "4d", 0, 0.3739, 0.161], ["Na", "4d", 0, 0.1423, 0.3403], ["Na", "4d", 0, 0.33, 0.5934], ["Si", "2b", 0, 0.5, 0.7377], ["Si", "4d", 0, 0.2133, 0.9262], ["B", "2a", 0, 0, 0.6304], ["F", "2b", 0, 0.5, 0.5505], ["F", "2b", 0, 0.5, 0.9209], ["F", "4c", 0.2077, 0, 0.7201], ["F", "4d", 0, 0.0678, 0.5442], ["F", "4d", 0, 0.2026, 0.1137], ["F", "4d", 0, 0.2252, 0.743], ["F", "8e", 0.2164, 0.4289, 0.7318], ["F", "8e", 0.2181, 0.2827, 0.9456], ["F", "8e", 0.2181, 0.1436, 0.9137]], "relaxed_in": "r²SCAN", "starting_structure": "a measured one from the Crystallography Open Database"}, "values": {"largest_longitudinal_e_C_per_m2": null, "largest_longitudinal_d_pC_per_N": null, "largest_shear_d_pC_per_N": null, "size_of_hydrostatic_d_pC_per_N": null, "largest_longitudinal_g_mV_m_per_N": null, "largest_thickness_coupling_k2_percent": null, "largest_shear_thickness_coupling_k2_percent": null, "largest_clamped_film_e31f_C_per_m2": null, "largest_harvesting_figure_GPa": null, "e_C_per_m2": null, "d_pC_per_N": null}, "ground_state": {"method": "r²SCAN", "program": "dft", "energy_above_hull_meV_per_atom": 0, "magnetic_order": "none"}, "notes_on_the_results": {"notes": ["No reliable coefficients were found. The lowest vibration at Γ has a frequency of 27i cm⁻¹, which is within its error of zero, so the calculation can't tell whether the crystal would distort. That vibration's kinetic energy is 89% F."]}, "run_times": {"this_property": ["r²SCAN DFPT Γ-point phonons, permittivity and Born charges with their ground state (33 atoms, 24 k-points): 17 min on 16 vCPUs (Intel Xeon)."]}}